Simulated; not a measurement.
{"formula": "RhPd2Zn3Ga3", "space_group": "P-62m", "property": "plasma frequency and Fermi velocity", "method": {"name": "r²SCAN", "program": "The DFT code and BoltzTraP2 26.3.1", "known_error": "In our tests on 28 metals, its plasma frequencies missed the measured ones by 13% in the median and were mostly too high, most of all in the magnets Fe and FeSn, at 1.7 and 2.6 times the measured."}, "notes": ["BoltzTraP2 interpolated the bands from 2170 irreducible k-points. The sums over the Fermi surface are at 300 K, without spin–orbit coupling. The plasma frequency is Drude's, unscreened. All electrons are taken to have one mean free path λ, which isn't calculated. Correlations that make electrons heavier are left out."], "values": {"plasma_frequency_eV": 5.67, "rms_fermi_velocity_1e5_m_per_s": 6.13, "resistivity_times_mean_free_path_1e-16_ohm_m2": 11.4, "lowest_plasma_frequency_eV": 4.84, "highest_plasma_frequency_eV": 6.05, "resistivity_times_mean_free_path_along_best_axis_1e-16_ohm_m2": 11.2, "resistivity_times_mean_free_path_along_worst_axis_1e-16_ohm_m2": 11.9}, "structure": {"cell": {"a": 7.173, "c": 2.961}, "sites": [["Rh", "1a", 0, 0, 0], ["Pd", "2d", "1/3", "2/3", 0.5], ["Zn", "3f", 0.3792, 0, 0], ["Ga", "3g", 0.7132, 0, 0.5]], "relaxed_in": "r²SCAN", "starting_structure": "a calculated one from the Alexandria database"}, "ground_state": {"method": "r²SCAN", "program": "dft", "energy_above_hull_meV_per_atom": 88, "magnetic_order": "none"}, "notes_on_the_results": {"notes": ["The plasma frequency is 6.05 eV in the ab plane and 4.84 along c, with a root mean square of 5.67. On their own k-mesh, these sums have 0.48 states per eV and atom at the Fermi level.", "The resistivity times λ is 11.2 × 10⁻¹⁶ Ω m² in the ab plane and 11.9 along c, with a harmonic mean of 11.4."]}, "run_times": {"this_property": ["r²SCAN single point with band energies, 2 runs (9 atoms, 468 k-points): 27 s (bands at 72 k-points) and 35 s (bands at 144 k-points) on 4 vCPUs (AMD EPYC).", "r²SCAN single point with band energies, 8 runs (9 atoms, 468 k-points): from 16 s (bands at 336 k-points) to 36 s (bands at 1,085 k-points) on 16 vCPUs, summing to 3.0 min.", "BoltzTraP2, band interpolation and Boltzmann transport, 5 runs (9 atoms, 5 bands): from 15 s (336 irreducible k-points) to 69 s (2,170 irreducible k-points) on 4 vCPUs (AMD EPYC), summing to 2.3 min.", "Together these used 61 vCPU-minutes."]}}